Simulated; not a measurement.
{"formula": "InAlAs2", "space_group": "R3m", "property": "point defect", "of": {"defect": "interstitial H"}, "method": {"name": "r²SCAN+rVV10 supercell at one k-point, searched from several starting structures in PBEsol, corrected for its size, and set against HSE06's band edges", "program": "VASP 6.6.1, with our DFT code for the band edges and the permittivity, and pydefect 0.10.1 for the correction", "known_error": "Hydrogen's levels were 0.07 eV from measured ones on average in eight semiconductors; formation energies were 0.5 eV off for Schottky and Frenkel pairs, nearly all in halides, and a like calculation of neutral oxygen vacancies was 0.8 eV off."}, "notes": ["Charges from +1 to −1 were calculated, in a supercell of 48 atoms whose images lie 11.0 Å apart. There, at one mean-value k-point, away from Γ, VASP relaxed 13 defect structures with PBEsol, and then, with r²SCAN+rVV10, the best at each charge that the defect held. A relaxation stops, often at its first step in the second functional, once it is predicted to gain under 4 meV more in the first or 8 meV in the second, and that gain is counted. One that runs out of steps may have up to 50 meV left. The size correction (after Kumagai and Oba) uses a static permittivity of 12.2.", "H₂ is taken as no richer than at 1000 K and 1 bar, and all else is at 0 K.", "Only its likeliest places were calculated, so a lower one may have been missed. Only the nearest neighbours are listed, so longer bonds may be left out."], "caution": "The crystal's structure or ground state is in some doubt; see the notes after the results.", "structure": {"cell": {"a": 4.149, "c": 20.368}, "sites": [["In", "3a", 0, 0, 0], ["Al", "3a", 0, 0, 0.4989], ["As", "3a", 0, 0, 0.1293], ["As", "3a", 0, 0, 0.6186]], "relaxed_in": "r²SCAN+rVV10", "starting_structure": "a guess, made by putting other elements into another crystal's structure, and relaxing or resizing it with learned potentials"}, "values": {"host_band_gap_eV": 1.38, "stable_charges": [1, -1], "transition_levels": [{"charges": "+1/-1", "above_valence_band_eV": 0.53, "below_conduction_band_eV": 0.85}], "formation_energy_with_fermi_level_at_valence_band_top_eV": {"+1": 1.44, "-1": 2.51}, "formation_energy_with_fermi_level_in_mid_gap_eV": 1.81, "growth_for_these_energies": {"favours_the_defect": "most", "chemical_potentials_from_elements_at_0_K_eV": {"H": -0.71}, "in_equilibrium_with": ["H₂ gas at 1000 K and 1 bar"]}}, "ground_state": {"method": "r²SCAN+rVV10", "program": "our DFT code", "energy_above_hull_meV_per_atom": 25, "magnetic_order": "none"}, "notes_on_the_results": {"notes": ["Aligned by the mean electrostatic potential, HSE06's valence-band top lies 0.18 eV below r²SCAN+rVV10's, and its conduction-band bottom 0.11 eV above r²SCAN+rVV10's, whose gap is 1.09 eV with the supercell's settings. Unless it is said below, a deep level stays put while those edges move, so its depth changes by that edge's shift.", "The level (+1/−1) takes more than one electron at once (negative U), and there the charge 0 lies 0.49 eV higher by a hydrogen-like estimate.", "At a charge of +1, it has 1 As at 1.51 Å. At a charge of −1, it has 1 Al at 1.67 Å.", "The remaining notes are on the crystal's structure and ground state.", "The crystal lies 25 meV per atom above another structure of this formula, one from Alexandria in space group I-42d.", "At its size, the gap in r²SCAN+rVV10 is typically 20 to 40% too narrow, by our tests, and can be under half the real one."]}, "run_times": {"this_property": ["Our DFT code, r²SCAN single point, 2 runs (4 atoms): 5 s (108 k-points) and 5 s (392 k-points) on 4 vCPUs (AMD EPYC).", "Our DFT code, r²SCAN single point with band energies, 3 runs (4 atoms): from 5 s (108 k-points, bands at 68 k-points) to 6 s (196 k-points, bands at 4 k-points) on 4 vCPUs (AMD EPYC), summing to 17 s.", "Our DFT code, HSE06 single point with band energies (4 atoms, 196 k-points, bands at 1 k-point): 26 s on 16 vCPUs (AMD EPYC).", "Our DFT code, r²SCAN DFPT Γ-point phonons, permittivity and Born charges with their ground state (4 atoms, 256 k-points, 1,372-point k-mesh for the density and further k-points of its own for the field's response): 38 s on 16 vCPUs (AMD EPYC).", "pydefect, finite-size charge corrections, 13 runs: 2 s each on 4 vCPUs (Intel Xeon), summing to 26 s.", "Its runs, timed or not, include those on the perfect crystal, and any on an element, but not those behind its hull of competing phases."]}}